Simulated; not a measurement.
{"film": "amorphous Ga–Zn oxide (Ga:Zn = 5:1)", "defect": "one H in an oxygen vacancy", "method": "Plane-wave PAW DFT in VASP 6.6.1, with the potentials In_d, Ga_d_GW, Zn, O and H, at 450 eV, in a periodic amorphous cell of about 72 metal atoms, made self-consistent at the one k-point (¼, ¼, ¼). Each run begins with a rough one in PBEsol, which in a charged cell gives a BRMIX warning, as it starts from neutral atoms. Every run is a single point at a structure that r²SCAN relaxed in our DFT code, in a cell that a learned potential had quenched. A defect's structure is a minimum from a search about one site. It needn't be the lowest there, nor its charge the stable one. The cell has one defect for about 100 O, and a uniform background cancels any charge. Its O are matched to the perfect film's by the least movement, which also names any vacant site, and a distance from the defect is from the nearest of that site and its H. r²SCAN and LAK are meta-GGAs, and HSE06 is a screened hybrid. A quadrupole coupling, as NMR sees it, is C_Q = eQV_zz/h, where V_zz is the largest principal value in size of the electric field gradient at the nucleus, with the atoms at rest and no spin. η is that tensor's asymmetry, from 0 to 1, and near 1 the sign of C_Q means little. Q is 2.85783 for ²H, −25.58 for ¹⁷O, 772 for ¹¹⁵In, 107 for ⁷¹Ga and 122 for ⁶⁷Zn, in mb (Pyykkö, Mol. Phys. 116, 1328, 2018), the last good to 8%. The cores are frozen, so their polarisation is left out. The atoms described are any H, any hydroxyl's O, the nearest metal to any H on metal and, where electrons are trapped, the nearby metal or pair of metals whose spheres gain most s electrons in r²SCAN. Beside an H, those must also match the metals that hold the electrons in our DFT code. If that leaves no O or no metal, the most changed one is added, which is that within 4 Å whose 1s level the defect moves most, up or down. In, Ga and Zn count as bonded to O within 2.65, 2.35 and 2.5 Å, and to H within 2.45, 2.2 and 2.25, and H to O within 1.3.", "film's_making": "The film is modelled by 8 cubic, periodic and stoichiometric cells of 174 atoms, with no surface and no hydrogen of their own. A learned potential cooled each from a melt, at 10 K/ps from 1,900 to 700 K, at no pressure. r²SCAN relaxed the cells to zero pressure, though a cube keeps a shear stress of about 1 GPa, and aged them: it put a vacancy (neutral, and +2) or a proton at each O, or a hydride beside each metal atom, relaxed, undid that and relaxed again, and kept any form that was over 0.04 eV lower with no O–O or metal–metal bond. A wider search can still find lower ones. A sputtered or ALD film isn't made so, and its structure may differ.", "known_errors": "Against PySCF's r²SCAN with all electrons in 11 small molecules, the gradients at In, Ga and Zn were on average 10 to 12% too small with the usual potentials, and 2 to 4% with semicore ones, which free the next s and p shells. With either they were about 4% too small at O, and 3% too large at H. In four cells of amorphous InGaZnO₄, semicore potentials raised In's by 10%, Ga's by 9% and Zn's by 4%. No value here is corrected for that. In five defects' cells with the usual potentials, a cutoff of 600 eV or four k-points moved an element's in r²SCAN by under 1% on average. No larger cell was tried, and no second code has repeated a film.", "lab_check": "Against seven measured couplings of Zn, Ga and O in crystalline oxides and hydroxides, r²SCAN's median miss was 20%, which misses our bar of 15%, LAK's 20% and HSE06's 18%. r²SCAN's were 20 to 26% too small at three Ga, 43% at the one Zn, and up to 17% too large at three O. With semicore potentials, which we tried afterwards, its median miss was 18%. We found none at In or H, or in a film.", "series": "Quadrupole couplings: single H atoms in oxygen vacancies in amorphous Ga–Zn oxide (Ga:Zn = 5:1)", "cell": {"name": "cell 6, site 113", "atoms_with_no_defect": "Ga60 Zn12 O102", "side_Å": 12.78, "film's_density_g/cm³": 5.2}, "charge": "+1", "hydrogen_is": "H on metal", "metals_about_the_vacant_site_in_the_perfect_film": "Ga3", "atoms_within_4_Å_of_the_defect_or_described_below,_by_their_numbers_in_this_cell,_xyz_in_Å": "the vacant site: 0.20 -0.10 -0.14; H 173: 0.00 0.00 0.00; Ga 0: -1.55 -0.50 -0.35; Ga 54: 0.60 1.58 -0.07; Ga 59: 1.54 -1.37 -1.95; O 161: 2.57 -1.20 -0.44; O 86: -0.04 -2.21 -1.70; O 104: -1.91 -1.85 0.79; O 79: -0.48 2.49 -1.17; O 96: 0.71 2.16 1.67; O 152: 2.35 1.70 -0.45; O 127: -2.85 0.75 0.13; O 155: 1.57 0.34 -2.77; O 142: -2.25 -0.67 -2.01; O 73: 0.13 -0.53 3.05; Ga 14: -0.54 -3.04 1.22; O 83: 1.33 -2.79 1.52; Ga 58: 3.49 0.43 0.44; Ga 27: 0.15 1.29 3.21; O 98: 2.83 -0.01 2.11; Ga 5: 1.75 -1.49 2.83; Ga 35: 3.05 1.32 -2.17; Ga 24: -1.31 -1.86 -3.20; Zn 69: -0.15 2.36 -3.16", "about_this_form": ["The film doesn't go back once this defect is undone, so its changes include a lasting rearrangement."], "nuclei": [{"nucleus": "²H of atom 173", "is": "an H on metal", "neighbours_(and_how_many_O_each_metal_has)": "Ga at 1.67 Å (3 O), Ga at 1.69 Å (3 O); nearest O at 2.78 and 2.79 Å", "C_Q_MHz": {"r²SCAN": 0.08, "LAK": 0.083, "HSE06": 0.083}, "η": {"r²SCAN": 0.28, "LAK": 0.29, "HSE06": 0.28}}, {"nucleus": "¹⁷O of atom 152", "is": "the most changed O within 4 Å", "neighbours_(and_how_many_O_each_metal_has)": "Ga at 1.80 Å (3 O), Ga at 1.90 Å (4 O), Ga at 1.92 Å (5 O)", "from_the_defect_Å": 2.82, "in_the_perfect_film": "Ga at 1.81 Å (4 O), Ga at 1.86 Å (4 O), Ga at 2.09 Å (6 O)", "moved_from_there_Å": 0.27, "in_the_perfect_film_in_r²SCAN": {"C_Q_MHz": 4.01, "η": 0.54}, "C_Q_MHz": {"r²SCAN": 4.25, "LAK": 4.04, "HSE06": 4.33}, "η": {"r²SCAN": 0.41, "LAK": 0.39, "HSE06": 0.43}}, {"nucleus": "⁷¹Ga of atom 0", "is": "the nearest metal to an H on metal", "neighbours": "O at 1.80, 1.81 and 1.87 Å; H at 1.67 Å; nearest metal Ga at 2.76 Å", "from_the_defect_Å": 1.67, "in_the_perfect_film": "O at 1.83, 1.83, 1.83 and 1.84 Å; nearest metal Ga at 2.76 Å", "moved_from_there_Å": 0.07, "in_the_perfect_film_in_r²SCAN": {"C_Q_MHz": 11.9, "η": 0.65}, "C_Q_MHz": {"r²SCAN": -19.2, "LAK": -19.2, "HSE06": -20.1}, "η": {"r²SCAN": 0.48, "LAK": 0.49, "HSE06": 0.46}}], "other_atoms_within_4_Å": {"columns": "the atom (and its neighbours), its distance from the defect in Å, C_Q in MHz in the perfect film in r²SCAN, the same here in r²SCAN, LAK and HSE06, and η here in r²SCAN", "rows": ["Ga 54 (3 O and 1 H, was 4 O) 1.69 -14.0 -21.8 -21.7 -22.9 0.87", "Ga 59 (4 O) 2.58 -20.8 19.3 19.2 19.8 0.45", "O 161 (Ga3) 2.63 4.66 5.71 5.49 5.80 0.40", "O 86 (Ga3) 2.64 5.05 2.95 2.83 3.02 0.83", "O 104 (Ga3) 2.78 5.78 6.00 5.58 6.22 0.42", "O 79 (Ga2Zn) 2.80 5.77 5.73 5.35 5.92 0.34", "O 96 (Ga3) 2.82 6.07 6.42 6.04 6.61 0.06", "O 127 (Ga3) 2.95 5.91 6.03 5.69 6.21 0.56", "O 155 (Ga3) 3.00 3.37 -2.49 -2.37 -2.58 0.82", "O 142 (Ga3) 3.09 5.82 5.82 5.46 6.03 0.47", "O 73 (Ga2Zn) 3.09 5.77 5.17 4.73 5.37 0.75", "Ga 14 (4 O) 3.32 26.4 26.2 26.1 26.8 0.80", "O 83 (Ga3) 3.36 6.51 6.56 6.23 6.71 0.25", "Ga 58 (5 O, was 6 O) 3.38 25.2 24.2 24.3 24.8 0.74", "Ga 27 (4 O) 3.46 -11.8 -13.3 -13.2 -14.0 0.45", "O 98 (Ga3) 3.46 4.50 4.30 4.02 4.47 0.07", "Ga 5 (5 O, was 4 O) 3.62 -15.4 -20.7 -20.9 -21.7 0.82", "Ga 35 (4 O) 3.78 -18.7 -20.7 -20.8 -21.7 0.65", "Ga 24 (5 O) 3.84 -5.3 6.3 6.4 6.6 0.75", "Zn 69 (3 O) 3.92 36.9 34.3 35.0 34.8 0.87"]}, "run_times": ["r²SCAN ground state, with core levels and field gradients, in VASP, 2 runs (174 atoms): 408 to 649 s each on 16 vCPUs (AMD EPYC).", "LAK ground state, with core levels and field gradients, in VASP (174 atoms): 439 s on 16 vCPUs (Intel Xeon).", "HSE06 ground state, with core levels and field gradients, in VASP (174 atoms): 3,916 s on 16 vCPUs (AMD EPYC)."]}